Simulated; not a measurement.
{"formula": "Hg2PdF8", "space_group": "C2/m", "property": "band gap", "method": {"name": "HSE06, without phonons or spin–orbit coupling, but for the values that name the coupling", "program": "dft", "known_error": "We have no test on such crystals, and in our tests on nine compounds of Pd, Pt or Ir without moments, none an oxide, fluoride or chloride, HSE06 missed the measured gap by 0.3 eV on average, either way."}, "notes": ["If this gap lies between the filled and the empty d levels of Pd, excitations within that shell can absorb light far below it.", "HSE06's band edges were sought on its k-mesh, at points where the ground state's bands lie at or near their edges, and where its own levels pointed to a narrower gap. So a place that symmetry doesn't fix is usually taken from those bands, and is only rough.", "The change that spin–orbit coupling makes to the gap is from HSE06 made self-consistent with it.", "Coordinates of k are in the reciprocal axes of the conventional cell."], "values": {"band_gap_eV": 3.26, "gap_type": "indirect", "valence_top_at": "near k = (0.6, 0.2, 0.4)", "conduction_bottom_at": "zone-boundary point k = (0.5, 0.5, −0.5)", "least_direct_gap_eV": 3.32, "least_direct_gap_at": "near k = (0.4, 0.4, −0.4)", "band_gap_with_spin_orbit_eV": 3.16, "least_direct_gap_with_spin_orbit_eV": 3.23}, "structure": {"cell": {"a": 9.428, "b": 7.436, "c": 4.586, "beta": 108.84}, "sites": [["Hg", "4i", 0.341, 0, 0.6436], ["Pd", "2a", 0, 0, 0], ["F", "4i", 0.1214, 0, 0.7376], ["F", "4i", 0.4094, 0, 0.1973], ["F", "8j", 0.1352, 0.1767, 0.2482]], "relaxed_in": "r²SCAN", "starting_structure": "a calculated one from the Alexandria database"}, "ground_state": {"method": "r²SCAN", "program": "dft", "energy_above_hull_meV_per_atom": 5, "band_gap_eV": 2.0, "band_gap_with_spin_orbit_eV": 1.93, "magnetic_order": "none"}, "notes_on_the_results": {"notes": ["At their nearest, the two edges' k-points lie 0.29 Å⁻¹ apart."]}, "run_times": {"this_property": ["HSE06 single point with band energies, 2 runs (11 atoms): 11 s (30 k-points, bands at 4 k-points) and 19 s (75 k-points, bands at 8 k-points) on 16 vCPUs (AMD EPYC).", "HSE06+SOC single point with band energies (11 atoms, 30 k-points, bands at 4 k-points): 65 s on 16 vCPUs (AMD EPYC).", "Together these used 25 vCPU-minutes."]}}